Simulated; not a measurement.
{"formula": "MgZnSn2As4", "space_group": "I-4", "property": "point defect", "of": {"defect": "Li on Mg's site"}, "method": {"name": "r²SCAN+rVV10 supercell at one k-point, searched from several starting structures in PBEsol, corrected for its size, and set against HSE06's band edges", "program": "VASP 6.6.1, with our DFT code for the band edges and the permittivity, and pydefect 0.10.1 for the correction", "known_error": "Twenty-four acceptors' levels were 0.26 eV from measured ones on average, and mostly too deep; formation energies were 0.5 eV off for Schottky and Frenkel pairs, nearly all in halides, and a like calculation of neutral oxygen vacancies was 0.8 eV off."}, "notes": ["Charges from +1 to −1 were calculated, in a supercell of 48 atoms whose images lie 11.1 Å apart. There, at one mean-value k-point, away from Γ, VASP relaxed six defect structures with PBEsol, and then, with r²SCAN+rVV10, the best at each charge that the defect held. A relaxation stops, often at its first step in the second functional, once it is predicted to gain under 4 meV more in the first or 8 meV in the second, and that gain is counted. One that runs out of steps may have up to 50 meV left. The size correction (after Kumagai and Oba) uses a static permittivity of 13.6 to 14.1 by axis.", "Only the nearest neighbours are listed, so longer bonds may be left out."], "caution": "The crystal's structure or ground state is in some doubt; see the notes after the results.", "values": {"host_band_gap_eV": 0.97, "stable_charges": [0, -1], "transition_levels": [{"charges": "0/-1", "above_valence_band_eV": 0.02, "below_conduction_band_eV": 0.95, "kind": "shallow acceptor"}], "formation_energy_with_fermi_level_at_valence_band_top_eV": {"0": 0.96, "-1": 0.98}, "formation_energy_with_fermi_level_in_mid_gap_eV": 0.5, "growth_for_these_energies": {"favours_the_defect": "most", "chemical_potentials_from_elements_at_0_K_eV": {"Li": -1.23, "Mg": -1.4}, "in_equilibrium_with": ["the phases into which the crystal would decompose, in its place", "solid ZnSnAs₂ from the Materials Project", "solid SnAs from the Materials Project", "solid SnAs₃ (structure by analogy)", "solid LiMgAs from the Materials Project"]}}, "structure": {"cell": {"a": 5.942, "c": 11.848}, "sites": [["Mg", "2a", 0, 0, 0], ["Zn", "2c", 0, 0.5, 0.25], ["Sn", "2b", 0, 0, 0.5], ["Sn", "2d", 0, 0.5, 0.75], ["As", "8g", 0.2376, 0.2593, 0.1288]], "relaxed_in": "r²SCAN+rVV10", "starting_structure": "a calculated one from the Open Quantum Materials Database"}, "ground_state": {"method": "r²SCAN+rVV10", "program": "our DFT code", "energy_above_hull_meV_per_atom": 8, "magnetic_order": "none"}, "notes_on_the_results": {"notes": ["Aligned by the mean electrostatic potential, HSE06's valence-band top lies 0.18 eV below r²SCAN+rVV10's, and its conduction-band bottom 0.17 eV above r²SCAN+rVV10's, whose gap is 0.62 eV with the supercell's settings. These values leave out spin–orbit coupling, which narrows the ground state's gap by 0.08 eV. Unless it is said below, a deep level stays put while those edges move, so its depth changes by that edge's shift.", "The level (0/−1) is shallow: no deeper state of its hole was found by a search that began in PBEsol, and a hydrogen-like model with a calculated band mass of 0.33 free-electron masses binds it by roughly 0.023 eV.", "At a charge of −1, it has 4 As at 2.47 Å, where Mg had 4 As at 2.59 Å.", "These energies put the crystal 8 meV per atom above its competing phases of other formulas, which is within the functional's error, so it is taken as level with them, which narrows the chemical potentials' range or fixes them.", "The remaining notes are on the crystal's structure and ground state.", "At its size, the gap in r²SCAN+rVV10 is typically 20 to 40% too narrow, by our tests, and can be under half the real one."]}, "run_times": {"this_property": ["Our DFT code, r²SCAN single point, 2 runs (8 atoms): 8 s (4×4×4 k-mesh) and 13 s (200 k-points) on 4 vCPUs.", "Our DFT code, r²SCAN single point with band energies, 3 runs (8 atoms): from 9 s (5×5×5 k-mesh, bands at 4 k-points) to 29 s (128 k-points, bands at 97 k-points) on 4 vCPUs (AMD EPYC), summing to 49 s.", "Our DFT code, HSE06 single point with band energies (8 atoms, 75 k-points, bands at 1 k-point): 51 s on 16 vCPUs (AMD EPYC).", "Our DFT code, r²SCAN DFPT Γ-point phonons, permittivity and Born charges with their ground state (8 atoms, 200 k-points, further k-points of its own for the field's response): 2.3 min on 16 vCPUs (AMD EPYC).", "pydefect, finite-size charge corrections, 5 runs: 2 s each on 4 vCPUs, summing to 10 s.", "Its runs, timed or not, include those on the perfect crystal, and any on an element, but not those behind its hull of competing phases."]}}